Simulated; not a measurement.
{"fragment": "CHOH", "formula": "CH2O", "face": "C54-TiSi₂(131)", "about": "Part of a network of reactions for the thermal atomic layer deposition of TiSi2 on itself. The slab was cut from the crystal at rev-vdW-DF2's lattice (a = 4.805, b = 8.267, c = 8.541 Å), and is 7.5 Å thick, with its lowest 50% of atoms held and Si and Ti outermost. In rev-vdW-DF2 its surface energy is 10% above that of the lowest face that was tried, (111), at chemical potentials midway between those of the film's equilibria with its two neighbouring solids. In rev-vdW-DF2's tests of this slab with Cl, CO and an adatom, a finer k-mesh than the energies' moved an energy of adsorption by up to 0.01 eV (0.8%), a wider cell (where the site was the same) by 0.008 eV (0.5%), and more held layers by 0.01 eV (0.7%), where the percentages are of those energies' mean size. By rev-vdW-DF2's static energies this ending would take up more Si even at the film's Si-poor limit, so a lone fragment here binds to a face that would probably be partly covered. The film is taken to be this form of the crystal, though it may grow in another, or be amorphous.", "method": "Plane-wave PAW DFT. rev-vdW-DF2 made the structures and vibrations, from starts that learned potentials proposed, and r²SCAN+rVV10, optB88-vdW and RPBE are single points on those structures. optB88-vdW is close kin to rev-vdW-DF2, so their agreement shows little, and RPBE has no dispersion, so it binds large fragments too weakly. A star marks what is adsorbed. Each fragment is alone in its cell on a clean face, where a film that grows is crowded and rough. Energies are electronic, with no zero-point energy unless they say so. The slab is Ti24Si48, with its lowest 36 atoms held, in a cell of 1.11 nm² by 22.5 Å, with a dipole correction. Its k-mesh is 2×2 shifted for structures and 3×3 shifted for energies, which are extrapolated from a Gaussian smearing of 0.2 eV. Each energy had a search for lower electronic states. rev-vdW-DF2's also tested for a magnet, and the other methods have spin only where it found one. Free molecules and solids were relaxed in rev-vdW-DF2 too, in cells and meshes of their own, and each method has one cutoff for them and the slab. Atoms count as bonded within 1.22 times the sum of their covalent radii plus 0.1 Å, and hollows of different stacking aren't told apart. Wavenumbers are with the slab held still, so by the reduced mass the stretch of a bond to one of its atoms is too low, by up to about half where that atom is much the lighter.", "search": "The learned potential PET-MAD relaxed 40 starts, which were made by docking it at random sites. It then tried 16 changes to the lowest. Another learned potential relaxed 96 more starts. DFT relaxed 5 of the proposed structures.", "known_errors": ["Against 9 binding energies of H, O and small molecules on Ru, Rh and Ir, derived from measurements, the mean absolute error was 0.33 eV (29% of the mean size) in rev-vdW-DF2, 0.49 (43%) in r²SCAN+rVV10, 0.33 (29%) in optB88-vdW and 0.29 (25%) in RPBE. In rev-vdW-DF2, all of them were too strong. RPBE's error is mostly that of NH₃ and two alkanes, which it binds too weakly or not at all. In rev-vdW-DF2, 7 differences between them of over 0.2 eV (0.61 on average) were 25% off, and 100% had the right sign. So rev-vdW-DF2 missed our pass mark (0.2 eV and 25%, with differences under 50% off and 85% right in sign). Trends between faces are barely tested. No measured case had a halogen, a precursor or a large ligand, or was on Mo or a compound.", "A random 75 early fragments were searched again, about three times as hard and from another seed. In rev-vdW-DF2 that found a state over 0.1 eV lower (3% of a mean formation energy) in 6 of them, by at most 0.8 eV. The larger ones among them had had about 50 to 65 starts on PET-MAD, where later ones have 112."], "formation_energy_eV": {"reaction": "CH4(g) + H2O(g) → CHOH* + 2 H2(g)", "rev-vdW-DF2": 0.95, "r²SCAN+rVV10": 1.04, "optB88-vdW": 0.92, "RPBE": 1.75, "range": "0.83 eV, 71% of their mean size (0.12 eV without RPBE)", "signs": "agree"}, "in_rev-vdW-DF2": {"bonded": "C to 1 Si and 2 Ti; O to 1 Ti", "bonds_to_the_slab_Å": {"C1–Si(s)": [1.86], "C1–Ti(s)": [2.23, 2.33], "O3–Ti(s)": [2.1]}, "own_bonds_Å": {"C1–H2": 1.11, "C1–O3": 1.47, "O3–H4": 0.98}, "bader_charge_e": -1.19, "bader_charges_e": {"C1": -0.75, "H2": 0.05, "O3": -1.06, "H4": 0.58}, "work_function_eV": {"clean": 4.38, "with_it": 4.08}, "d_band_centre_of_the_bonded_atoms_when_clean_eV": 1.09, "largest_move_of_a_slab_atom_Å": 0.21, "wavenumbers_cm-1": "133 246 283 352 485 508 627 878 1134 1184 2877 3567", "poses_and_their_eV_above_it_on_the_structures_mesh": [["C to 1 Si and 2 Ti; O to 1 Ti", 0.0], ["C to 1 Si and 2 Ti; O to 1 Ti", 0.13], ["C to 2 Si and 1 Ti; O to 1 Ti", 0.46]], "structure_Å": "C1 0.00 0.00 1.14; H2 -0.10 -0.95 1.69; O3 -0.63 1.08 1.90; H4 0.04 1.69 2.26; Ti(s) -0.45 -1.36 -0.58; Ti(s) -1.37 1.49 -0.03; Si(s) 1.38 0.45 -0.02"}, "run_times": ["a search for a fragment's poses with the learned potential PET-MAD (76 atoms): 216 s on 16 vCPUs (Intel Xeon).", "relaxations with a learned potential, and not DFT (76 atoms): 16 s on one shared H100.", "rev-vdW-DF2 relaxation of a slab, 6 runs (72 to 76 atoms): 31 to 189 s each on 16 vCPUs (AMD EPYC, Intel Xeon).", "rev-vdW-DF2 single point on a slab, with a search for lower electronic states, 3 runs (72 to 76 atoms): 17 to 192 s each on 16 vCPUs (AMD EPYC, Intel Xeon).", "r²SCAN+rVV10 single point on a slab, with a search for lower electronic states, 2 runs (72 to 76 atoms): 97 to 117 s each on 16 vCPUs (AMD EPYC).", "optB88-vdW single point on a slab, with a search for lower electronic states, 2 runs (72 to 76 atoms): 30 to 41 s each on 16 vCPUs (AMD EPYC).", "RPBE single point on a slab, with a search for lower electronic states, 2 runs (72 to 76 atoms): 38 to 39 s each on 16 vCPUs (Intel Xeon).", "rev-vdW-DF2 force constants of an adsorbate by finite differences in the DFT code (76 atoms): 319 s on 16 vCPUs (AMD EPYC)."]}